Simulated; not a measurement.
{"formula": "BaWO4", "space_group": "I4_1/a", "property": "point defect", "of": {"defect": "Ta on W's site"}, "method": {"name": "r²SCAN supercell at one k-point, searched from several starting structures in PBEsol, relaxed in VASP, given its energies by single points in our DFT code, corrected for its size, and set against HSE06's band edges", "program": "VASP 6.6.1 for the supercells' structures, with our DFT code for their energies, our DFT code for the band edges and the permittivity, and pydefect 0.10.1 for the correction", "known_error": "Twenty-four acceptors' levels were 0.26 eV from measured ones on average, and mostly too deep, and localised holes were up to 0.8 eV too deep; formation energies were 0.5 eV off for Schottky and Frenkel pairs, nearly all in halides, and a like calculation of neutral oxygen vacancies was 0.8 eV off. All those tests but the oxygen vacancies' had VASP's energies for the supercells, and not our DFT code's. The cells weren't relaxed again in our DFT code, which would usually change the energies only slightly. A capture's relaxation and emission peak are more sensitive to that."}, "notes": ["Charges from +3 to −1 were calculated, in a supercell of 60 atoms whose images lie 10.9 Å apart. There, at one mean-value k-point, away from Γ, VASP relaxed 17 defect structures with PBEsol, and then, with r²SCAN, the best at each charge that the defect held. A relaxation stops, often at its first step in the second functional, once it is predicted to gain under 4 meV more in the first or 8 meV in the second, and that gain is counted. One that runs out of steps may have up to 50 meV left. The size correction (after Kumagai and Oba) uses a static permittivity of 7.6 to 9.2 by axis.", "Where Ta has a partly filled d or f shell, its levels are less sure, since r²SCAN misplaces such a shell.", "The remaining notes are on the crystal's structure and ground state.", "In a wide-gap oxide of Ti, V, Nb, Ta, Mo or W, the gap in r²SCAN is typically 0 to 15% below the measured edge of absorption, by our tests."], "caution": "Some of these results are doubtful; see the notes after them.", "values": {"host_band_gap_eV": 6.32, "stable_charges": [1, 0, -1], "further_charges_may_be_stable": true, "transition_levels": [{"charges": "+1/0", "above_valence_band_eV": null, "below_conduction_band_eV": null}, {"charges": "0/-1", "above_valence_band_eV": 1.85, "below_conduction_band_eV": 4.47, "kind": "hole localised at the defect"}], "formation_energy_with_fermi_level_at_valence_band_top_eV": {"+1": null, "0": 2.07, "-1": 3.92}, "formation_energy_with_fermi_level_in_mid_gap_eV": 0.76, "growth_for_these_energies": {"favours_the_defect": "most", "chemical_potentials_from_elements_at_0_K_eV": {"Ta": -8.61, "W": -7.13}, "in_equilibrium_with": ["O₂ gas at 1000 K and 1 bar", "solid BaTa₂O₆ (structure by analogy)", "solid Ba₅Ta₄O₁₅ from the Materials Project"]}, "unpaired_electrons": {"+1": null, "0": 1, "-1": 0}, "capture_of_a_carrier": {"charge_before": 0, "captures": "electron", "zero_phonon_line_eV": 4.47, "relaxation_energy_eV": 1.03, "mean_phonon_energy_meV": 50, "huang_rhys_factor": 20.6, "classical_barrier_to_nonradiative_capture_eV": 2.85, "emission_peak_if_radiative_eV": 3.43, "emission_width_at_300_K_eV": 0.62}}, "structure": {"origin_choice": 2, "cell": {"a": 5.644, "c": 12.683}, "sites": [["Ba", "4a", 0, 0.25, 0.125], ["W", "4b", 0, 0.25, 0.625], ["O", "16f", 0.125, 0.0197, 0.7036]], "relaxed_in": "r²SCAN", "starting_structure": "a calculated one from the Materials Project"}, "ground_state": {"method": "r²SCAN", "program": "our DFT code", "energy_above_hull_meV_per_atom": 0, "magnetic_order": "none"}, "notes_on_the_results": {"notes": ["Aligned by the mean electrostatic potential, HSE06's valence-band top lies 0.71 eV below r²SCAN's, and its conduction-band bottom 0.42 eV above r²SCAN's, whose gap is 5.19 eV with the supercell's settings. These values leave out spin–orbit coupling, which narrows the ground state's gap by 0.05 eV. Unless it is said below, a deep level stays put while those edges move, so its depth changes by that edge's shift.", "The formation energies and levels are from single points in our DFT code with r²SCAN, at the same k-point, on the structures that VASP relaxed: the perfect cell's and the defect's at charges of +3, +2, +1, 0 and −1, and also as the trapped hole distorts it. The elements' energies are our DFT code's too, as the chemical potentials are. The structures, the spins, the orbitals that decide which states count and the relaxation that follows a capture are VASP's. So are r²SCAN's own gap and band edges above, and the energy by which the perfect crystal traps a carrier, which therefore compares only roughly with the energies here.", "The level (+1/0) isn't settled, since if the localised hole comes out too deep, it comes out too near the valence band. At the level (0/−1) the hole is localised on a single O (one with 2 Ba and 1 Ta neighbours). Its energy is taken from the orbital that it empties, in the distorted cell with that orbital filled, since r²SCAN would spread it out, and moves with the valence-band top from r²SCAN to HSE06.", "At a charge of −1, it has 4 O at 1.86 Å, where W had 4 O at 1.78 Å. At a charge of +1, it has 5 O at 1.81 to 2.04 Å, where W had 4 O at 1.78 Å, and lies 0.8 Å off the site, and one O atom has moved 1.4 Å off its site. At a charge of +2, with one unpaired electron and 76% of the atoms' spin on two O, it has 5 O at 1.78 to 2.11 Å, where W had 4 O at 1.78 Å, and lies 0.9 Å off the site, and one O atom has moved 1.6 Å off its site. At a charge of 0 the defect has the localised hole. 67% of its orbital is on one O, with 20% on another O nearby. The first O's bond to Ta, of 1.86 Å, lengthens by 0.08 Å, and its 2 bonds to Ba, of 2.65 to 2.69 Å, lengthen by 0.14 Å. Farther out, one O at 3.22 Å moves most, by 0.28 Å inwards.", "At a charge of 0 the defect can capture an electron from the conduction-band bottom, which frees 4.47 eV. The atoms then move, by 4.2 amu^½ Å in mass-weighted distance, and give 1.03 eV to phonons, so the emission peaks at 3.43 eV. Of that relaxation, 0.41 eV is the correction for the cell's size, mostly for the ions' polarisation beyond it. The motion and its forces are only those within the cell. By the forces that set off that motion, the phonons' mean energy is 50 meV, and so the Huang–Rhys factor is 21. That makes the band 0.54 eV wide at half its height in the cold, and 0.62 eV at 300 K. The two states' parabolas cross 2.9 eV up, which is the classical barrier to capture without light. Any error in HSE06's gap passes into these energies. Stiff modes rule the phonons' mean energy, so the Huang–Rhys factor is a lower bound. The electron is taken from its band's edge, though by this method it first traps itself in this crystal, by 1.01 eV, which would lower the zero-phonon line by as much. In our tests in GaN, this method's emission peaks were 0.15 to 0.9 eV too low.", "At a charge of +2 the last hole lies on the host, is repelled by the defect, and is bound by less than the valence-band top moves from r²SCAN to HSE06, so that charge isn't counted. By this method a hole also traps itself in the perfect crystal, by 0.66 eV, so no more than the rest of its depth binds it to the defect. Whether a charge more positive than +1 is stable isn't known, since that turns on an energy that this method can't give.", "O₂ is taken as no richer than at 1000 K and 1 bar, and all else is at 0 K. With the Fermi level less than 2.40 eV below the conduction-band bottom its energy is below zero, so it would form until it had pushed the Fermi level back.", "The charge 0 is stable by only 0.29 eV, which is within this method's error, so it may not be stable at all. This Ta has no valence electron left to give once the defect's charge is −1, so at +1 the further holes are on the host's atoms, some of which may have formed a new bond. Only the nearest neighbours are listed, so longer bonds may be left out. In such a compound of W, HSE06's gap may be too wide as well as too narrow, and the levels' depths err with it. The edges' error also passes into the formation energies of charged states, and of those with a shallow or localised carrier.", "With two or more holes, this defect may have a lower structure than the search found, since two O atoms can then bond, and not every pair was tried. So the values that this is likeliest to change aren't given, and the others are for the structures that were found.", "The remaining notes are on the crystal's structure and ground state.", "The crystal's relaxation began in space group C2/c with 12 atoms in the primitive cell, and ended within 0.03 Å of the higher symmetry of space group I4_1/a."]}, "run_times": {"this_property": ["Our DFT code, r²SCAN single point, 9 runs: from 8 s (12 atoms, 45 k-points) to 53 s (60 atoms, 1 k-point, spin-polarised) on 4 vCPUs, summing to 4.3 min.", "Our DFT code, HSE06 single point with band energies (12 atoms, 32 k-points, bands at 6 k-points): 72 s on 16 vCPUs (AMD EPYC).", "Our DFT code, r²SCAN single point with band energies, 2 runs (12 atoms, 112 k-points): 10 s (bands at 4 k-points) and 15 s (bands at 15 k-points) on 4 vCPUs.", "Our DFT code, r²SCAN DFPT Γ-point phonons, permittivity and Born charges with their ground state (12 atoms, 45 k-points, further k-points of its own for the field's response): 12 s on 16 vCPUs (AMD EPYC).", "pydefect, finite-size charge corrections, 24 runs: 2 to 5 s each on 4 vCPUs (AMD EPYC), summing to 64 s.", "Its runs, timed or not, include those on the perfect crystal, and any on an element, but not those behind its hull of competing phases."]}}